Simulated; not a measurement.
{"formula": "SrS", "space_group": "Pm-3m", "property": "Seebeck coefficient against doping and temperature", "of": {"carriers": "holes"}, "method": {"name": "Boltzmann equation at a constant relaxation time, on r²SCAN's bands with spin–orbit coupling", "program": "The DFT code and BoltzTraP2 26.3.1", "known_error": "In our only tests with gaps over 1 eV in r²SCAN, on three oxides and TiCoSb, whose gaps reach 2.2 eV, it fell short of all 14 measured coefficients, typically by a third."}, "notes": ["BoltzTraP2 interpolated the bands from 188 k-points that symmetry leaves distinct, and misses further points near the edges by about 2 meV.", "Each mass is that of one parabolic band with as many holes and the same conductivity or Seebeck coefficient.", "While one sign of carrier conducts, the coefficient depends on how the relaxation time changes with energy, and not on its length. The second set of values has scattering in proportion to the density of states, which in doped crystals missed measurements by more, nearly always falling short, and sometimes had the wrong sign.", "Doping only moves the Fermi level in the static crystal's bands, which is crude at 10²¹ per cm³. Phonon drag and polarons are left out, and whether the crystal can be so doped or so heated isn't calculated.", "The remaining notes are on the crystal's structure and ground state.", "A real form can lie above another if it is made at high pressure or temperature. DFT can also misrank two forms, as r²SCAN puts rutile above anatase, and hcp Co above bcc.", "The gap in r²SCAN is typically 20 to 30% too narrow, by our tests."], "caution": "Some of these results are doubtful; see the notes after them.", "values": {"net_doping_per_cm3": [1e+18, 1e+19, 1e+20, 1e+21], "seebeck_coefficient_microvolt_per_K": {"300 K": [534, 338, 156, 47], "600 K": [631, 434, 242, 96], "900 K": [697, 499, 305, 145]}, "seebeck_coefficient_with_scattering_by_density_of_states_microvolt_per_K": {"300 K": [479, 284, 112, 18], "600 K": [570, 373, 183, 39], "900 K": [624, 426, 232, 65]}, "conductivity_over_relaxation_time_1e18_per_ohm_m_s": {"300 K": [0.058, 0.58, 5.6, 47], "600 K": [0.054, 0.53, 5.2, 45], "900 K": [0.049, 0.49, 4.8, 42]}, "fermi_level_below_the_valence_band_top_eV": {"300 K": [-0.1, -0.03, 0.04, 0.23], "600 K": [-0.25, -0.13, 0.0, 0.21], "900 K": [-0.43, -0.25, -0.06, 0.18]}, "conductivity_mass_in_electron_masses": {"300 K": [0.49, 0.49, 0.5, 0.6], "600 K": [0.53, 0.53, 0.54, 0.62], "900 K": [0.58, 0.58, 0.59, 0.67]}, "seebeck_mass_in_electron_masses": {"300 K": [1.4, 1.4, 1.4, 1.6], "600 K": [1.5, 1.5, 1.5, 1.7], "900 K": [1.6, 1.6, 1.6, 1.9]}, "highest_power_factor_over_relaxation_time_1e10_W_per_m_K2_s": {"300 K": 14, "600 K": 42, "900 K": 89}, "doping_at_that_power_factor_per_cm3": {"300 K": 2e+20, "600 K": 1e+21, "900 K": 1e+21}, "seebeck_coefficient_at_that_power_factor_microvolt_per_K": {"300 K": 129, "600 K": 96, "900 K": 145}, "with_a_coefficient_of_at_least_100_microvolt_per_K": {"highest_power_factor_over_relaxation_time_1e10_W_per_m_K2_s": {"600 K": 41}, "doping_at_that_power_factor_per_cm3": {"600 K": 9e+20}, "seebeck_coefficient_at_that_power_factor_microvolt_per_K": {"600 K": 101}}, "gap_of_these_bands_eV": 2.21}, "structure": {"cell": {"a": 3.652}, "sites": [["Sr", "1a", 0, 0, 0], ["S", "1b", 0.5, 0.5, 0.5]], "relaxed_in": "r²SCAN", "starting_structure": "a calculated one from the Materials Project"}, "ground_state": {"method": "r²SCAN", "program": "dft", "energy_above_hull_meV_per_atom": 302, "magnetic_order": "none"}, "notes_on_the_results": {"notes": ["The bands have a gap of 2.21 eV, against a gap of 2.21 eV without spin–orbit coupling.", "Within 0.3 eV of their top, the valence bands have maxima at M (3 valleys). Valleys with a barrier of under 15 meV between them count as one.", "The highest power factor is sought among the dopings of 10¹⁷ to 10²¹ per cm³ that give the coefficient the carriers' own sign, and leave the Fermi level within 0.5 eV of the gap. At 600 and 900 K it is still rising at one of those limits. At 600 K its coefficient is under 100 μV/K in size, so the carriers' own conduction of heat would leave a poor thermoelectric.", "The remaining notes are on the crystal's structure and ground state.", "The crystal lies 302 meV per atom above another structure of this formula, a measured one (COD 7101265) in space group Fm-3m."]}, "run_times": {"this_property": ["r²SCAN+SOC single point with band energies, 4 runs (2 atoms, 256 k-points): from 7 s (bands at 70 k-points) to 10 s (bands at 87 k-points) on 4 vCPUs (Intel Xeon), summing to 32 s.", "BoltzTraP2, band interpolation and Boltzmann transport (2 atoms, 5 bands, 188 irreducible k-points): 23 s on 4 vCPUs (AMD EPYC).", "BoltzTraP2, band interpolation and search for valleys (2 atoms, 5 bands, 188 irreducible k-points): 17 s on 4 vCPUs (AMD EPYC).", "Together these used 4.8 vCPU-minutes."]}}